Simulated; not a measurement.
{"formula": "Sc4Mg2Zr", "space_group": "Cmmm", "property": "plasma frequency and Fermi velocity", "method": {"name": "r²SCAN", "program": "The DFT code and BoltzTraP2 26.3.1", "known_error": "In our tests on 28 metals, its plasma frequencies missed the measured ones by 13% in the median and were mostly too high, most of all in the magnets Fe and FeSn, at 1.7 and 2.6 times the measured."}, "notes": ["BoltzTraP2 interpolated the bands from 548 irreducible k-points. The sums over the Fermi surface are at 300 K, without spin–orbit coupling. The plasma frequency is Drude's, unscreened. All electrons are taken to have one mean free path λ, which isn't calculated. Correlations that make electrons heavier are left out.", "These are the figures of the magnetic order that is given, and can change much with that order."], "caution": "The crystal's structure or ground state is in some doubt; see the notes after the results.", "structure": {"cell": {"a": 3.248, "b": 32.882, "c": 3.215}, "sites": [["Sc", "4i", 0, 0.0688, 0], ["Sc", "4j", 0, 0.3598, 0.5], ["Mg", "4i", 0, 0.2098, 0], ["Zr", "2c", 0.5, 0, 0.5]], "relaxed_in": "r²SCAN", "starting_structure": "a calculated one from the Alexandria database"}, "values": {"plasma_frequency_eV": 2.4, "rms_fermi_velocity_1e5_m_per_s": 2.42, "resistivity_times_mean_free_path_1e-16_ohm_m2": 22.5, "lowest_plasma_frequency_eV": 1.33, "highest_plasma_frequency_eV": 2.99, "resistivity_times_mean_free_path_along_best_axis_1e-16_ohm_m2": 15.0, "resistivity_times_mean_free_path_along_worst_axis_1e-16_ohm_m2": 58.7}, "ground_state": {"method": "r²SCAN", "program": "dft", "energy_above_hull_meV_per_atom": 103, "magnetic_order": "antiferromagnetic"}, "notes_on_the_results": {"notes": ["The plasma frequency is 2.99 eV along a, 2.56 along c and 1.33 along b, with a root mean square of 2.40. On their own k-mesh, these sums have 0.93 states per eV and atom at the Fermi level.", "The resistivity times λ is 15.0 × 10⁻¹⁶ Ω m² along a, 20.1 along c and 58.7 along b, with a harmonic mean of 22.5.", "The remaining notes are on the crystal's structure and ground state.", "DFT often gives a metal weak moments that the real one lacks, so this one's may not be real.", "Against the structure on which the magnetic orders were first compared, the lowest one's relaxation strains the crystal by up to 3.4%."]}, "run_times": {"this_property": ["r²SCAN single point with band energies, 5 runs (7 atoms, 484 k-points, spin-polarised): from 28 s (bands at 91 k-points) to 99 s (bands at 548 k-points) on 16 vCPUs, summing to 4.9 min.", "BoltzTraP2, band interpolation and Boltzmann transport, 3 runs (7 atoms): from 5 s (14 bands, 91 irreducible k-points) to 9 s (16 bands, 548 irreducible k-points) on 4 vCPUs (Intel Xeon), summing to 19 s.", "Together these used 80 vCPU-minutes."]}}